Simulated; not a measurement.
{"formula": "La2Mo2O7", "space_group": "I4_1/a", "property": "Bader charges", "method": {"name": "r²SCAN+U (U = 2.7 eV on Mo), with Bader's analysis of the density", "program": "our DFT code", "known_error": "In our tests on over 100 crystals, our DFT code's and VASP's mean charges of an element differed by 0.01 e in the median, and by about 0.3 e at most, in perchlorates, where our DFT code's match a calculation with all the electrons."}, "notes": ["Sites are numbered by element in the order of the structure's list, and are given only where an element's atoms differ by 0.05 e or more.", "A Bader charge is not an oxidation state: in a salt it's usually smaller, and in an alloy it also counts how the atoms share the space.", "Our own script averages the atoms' charges, and gives any maximum of the density on a bond between two like atoms of a non-metal or metalloid to those atoms.", "The remaining notes are on the crystal's structure and ground state.", "The gap in r²SCAN+U may be too narrow, but a U on Mo or W can also open a gap in a crystal that is really a metal.", "r²SCAN+U can choose the wrong magnetic order, or give one to a crystal that really has none.", "With a U, an order of the d orbitals can distort a crystal far more than it really does."], "structure": {"origin_choice": 2, "cell": {"a": 7.515, "c": 10.624}, "sites": [["La", "8c", 0, 0, 0], ["Mo", "8d", 0, 0, 0.5], ["O", "4a", 0, 0.25, 0.125], ["O", "8e", 0, 0.25, 0.4219], ["O", "16f", 0.204, 0.0441, 0.6319]], "relaxed_in": "r²SCAN+U (U = 2.7 eV on Mo)", "starting_structure": "a calculated one from the Alexandria database"}, "values": {"mean_charges_e": {"La": 2.16, "Mo": 2.37, "O": -1.29}, "charges_of_unlike_sites_e": {"O1": -1.36, "O2": -1.28, "O3": -1.28}, "mean_basin_volumes_Å3": {"La": 17.8, "Mo": 11.1, "O": 13.2}}, "ground_state": {"method": "r²SCAN+U", "program": "our DFT code", "energy_above_hull_meV_per_atom": 0, "magnetic_order": "ferromagnetic"}, "notes_on_the_results": {"notes": ["The remaining notes are on the crystal's structure and ground state.", "The crystal's relaxation began in space group Fd-3m with 22 atoms in the primitive cell, and didn't keep that symmetry.", "The gap depends on the magnetic order: on the k-points of the final runs in r²SCAN+U, an order with opposed spins at +16.7 meV per Mo has a gap about 0.3 eV wider than the given order's."]}, "run_times": {"this_property": ["Our DFT code, r²SCAN+U single point with Bader charges (22 atoms, 128 k-points, spin-polarised): 27 s on 16 vCPUs (AMD EPYC)."]}}